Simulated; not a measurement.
{"formula": "KMo2O2Cl6", "space_group": "C2/m", "property": "band gap", "method": {"name": "HSE06, without phonons or spin–orbit coupling", "program": "dft", "known_error": "In our tests HSE06 left no gap in two magnets that are measured to have one of about 1 eV or more."}, "notes": ["The calculation keeps the crystal's symmetry, so it could miss a gap that needs orbitals or charges to order, or atoms to pair.", "Spin–orbit coupling, which is left out, can open a gap in a partly filled 4d or 5d shell.", "An atomic sphere holds only a third to three quarters of a 4d or 5d ion's spin.", "The remaining notes are on the crystal's structure and ground state.", "r²SCAN+U+rVV10 can choose the wrong magnetic order, or give one to a crystal that really has none."], "caution": "The crystal's structure or ground state is in some doubt; see the notes after the results.", "structure": {"cell": {"a": 12.244, "b": 3.767, "c": 10.892, "beta": 107.68}, "sites": [["K", "2a", 0, 0, 0], ["Mo", "4i", 0.4966, 0, 0.3293], ["O", "4i", 0.0037, 0, 0.6666], ["Cl", "4i", 0.357, 0, 0.4546], ["Cl", "4i", 0.3515, 0, 0.1272], ["Cl", "4i", 0.3592, 0, 0.7741]], "relaxed_in": "r²SCAN+U+rVV10 (U = 2.7 eV on Mo)", "starting_structure": "a calculated one from the Open Quantum Materials Database"}, "values": {"band_gap_eV": 0.0, "sizes_of_the_largest_moments_within_atomic_spheres_μB": {"Mo": 0.78, "O": 0.15}}, "ground_state": {"method": "r²SCAN+U+rVV10", "program": "dft", "energy_above_hull_meV_per_atom": 23, "band_gap_eV": 0.0, "magnetic_order": "antiferromagnetic", "kind_of_order_is_decided_in_this_method": false}, "notes_on_the_results": {"notes": ["The remaining notes are on the crystal's structure and ground state.", "The magnetic order is undecided, since the lowest states are too close to rank with confidence.", "The ground state's Fermi level lies about 0.6 eV above a gap of about 0.4 eV, with 2 electrons between them for every 22 atoms.", "A U works against bonds between atoms of Mo or W, and favours moments in their place. In this crystal, atoms of Mo or W have moments, and their polyhedra share edges or faces. Not all such neighbours really bond. But if these do, their moments, their couplings and the gap may be false, and a form with shorter bonds may be more stable. An oxide may also seem much more stable than it is: of 36 with such moments, the U lowered the energy above the hull in 28, and by over 100 meV per atom in 11.", "The crystal comes out as a metal with its U, which suits insulators: a U favours moments, and an order of charges or orbitals that would open a gap can be missed."]}, "run_times": {"this_property": ["HSE06 single point with band energies, 2 runs (22 atoms, 48 k-points, bands at 7 k-points, spin-polarised): 1.9 min each on 32 vCPUs (Intel Xeon).", "PBEsol+U single point, 3 runs (22 atoms, 12 k-points, spin-polarised): 16 to 27 s each on 4 vCPUs (Intel Xeon), summing to 61 s.", "PBEsol+U search for the lowest filling of the orbitals (22 atoms, 12 k-points, spin-polarised, light settings): 5.8 min on 4 vCPUs (Intel Xeon).", "Together these used 2.4 vCPU-hours."]}}